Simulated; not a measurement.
{"material": "amorphous SiO₂/largely crystalline HfO₂ with an oxide layer of Be, at 3.6×10¹⁴ cations/cm²", "family": "thinner and thicker dipole layers between amorphous silica and largely crystalline hafnia", "design": {"dopant": "Be", "codopant": null, "share": 50, "cations": 4}, "added_cations_1e14_per_cm2": {"Be": 3.63}, "method": "Learned potentials made this structure. NEP89 quenched the two films, and PET-MAD relaxed them, and then, with every mass set to 25 u, melted the middle of the stack at 5000 K, held it at 3200 K for 4.5 ps, cooled it to 1400 K in 9 ps and then to 100 K, and relaxed it. r²SCAN at 500 eV (PAW, Γ point, dipole correction) then relaxed it for up to 12 steps, towards 0.12 eV/Å. Atoms tagged 0 stayed where the potentials put them, and those tagged 2 moved as one body. The undoped stacks' and crystalline oxides' values were calculated beforehand in the DFT code, with the same PAW files. A threshold shift is the vacuum step of a blank, which is the same stack with a layer of HfO₂, less this stack's. The blank's layer has as many cations as this one. What HSE06 adds to the blank is taken from a blank with eight. No cell was tested for whether bonds still join the silica to the hafnia.", "check_against_measurements": "At this dose the method failed its check. With La, Al and Y, mean shifts from the blank were 0.165 V off, where predicting no shift gives 0.166, though the three came out in the measured order. From the stack with no layer, which wasn't the check's zero, they were 0.05 V off. The measured values were interpolated or scaled from other doses, and the other elements and quantities are unchecked at this one. No measured shift was compared for Be.", "limits": "There is no silicon channel, gate metal or fixed charge, and the layer was put at the interface by hand. The potentials have no explicit long-range electrostatics. PET-MAD's energies favour large dipoles more than r²SCAN's do, so it probably exaggerates differences between layers. The slab's free faces can set its gap. The melt's height is fixed by an assumed volume for each oxide, which the added thickness mostly repeats.", "note": "This is one small glass. Its step scatters from glass to glass by 0.6 to 1.2 V, depending on the layer, so only the mean of many is a prediction. A state's shares are as the DFT code divides it among the atoms, and another division would give other shares.", "zero_of_the_shifts": "The blank only adds HfO₂ to HfO₂, which should shift nothing, yet its vacuum step lies 0.21 ± 0.05 V from that of the stack with no layer, for an unknown cause. So the zero of these shifts is unsure by about that much, and those from the blank were mostly more negative than the measured ones.", "threshold_shift_of_all_cells_V": {"mean": 0.007, "standard_error": 0.064, "cells": 128, "mean_from_the_stack_with_no_layer": 0.22}, "r2SCAN": {"vacuum_step_hafnia_less_silica_eV": -0.931, "slab_gap_eV": 3.992, "highest_filled_state_shares": {"O": 0.94, "Si": 0.0, "Hf": 0.05, "Be": 0.0}, "lowest_empty_state_shares": {"O": 0.37, "Si": 0.0, "Hf": 0.63, "Be": 0.0}, "threshold_shift_V": 0.268, "largest_force_left_eV_per_angstrom": 0.143, "dopants": {"Be": {"effective_coordination_number": 2.92, "oxygen_bond_angstrom": 1.557, "share_of_its_oxygens_on_Si": 0.44, "share_of_its_oxygens_on_Hf": 0.78}}, "Si_O_Si_bridges": 43, "oxygens_on_one_Si": 10, "O_O_bonds": 0}, "structure_from_the_learned_potentials": {"cell_angstrom": [10.5, 10.5, 27.0], "elements": "O O O O O O O O O Si O O Si Si O Si Si Si O O O O O O O Si O O O O O Si O O O O O O O O O O Si Si Si O Si O O O Si O O O Si Si O O Si Si Si O Si O Si Si O O Si O Si Si O Hf O O Hf Hf Hf O O Hf Hf O O O O Hf O O O O Hf Hf Hf Hf Hf O O O O Hf Hf O O O Hf O Hf O O O Hf Hf O O Hf O O Hf O Hf O O O Hf Hf O O O O O O Hf O O O O O O O O O O Be Be O O O Be O Be", "tags": "01101110110101000101001000100111001000011100110111111101000100000100111121112212122111121122111111222112222212221121222222121221111122122212111111111111", "positions_angstrom": [[2.528, 2.356, 7.835], [2.618, 7.975, 11.137], [9.773, 0.967, 10.159], [9.384, 2.866, 5.562], [2.8, 4.815, 10.81], [0.246, 4.466, 11.592], [7.438, 10.484, 10.554], [5.701, 1.542, 8.22], [4.908, 1.684, 10.578], [2.44, 8.564, 9.646], [9.777, 0.232, 5.832], [8.086, 4.636, 12.063], [1.121, 2.605, 8.609], [8.318, 1.326, 10.769], [4.651, 5.591, 5.292], [5.046, 5.304, 8.447], [5.757, 1.38, 6.608], [10.253, 9.983, 9.679], [10.267, 6.33, 7.648], [8.476, 1.657, 12.33], [6.161, 8.542, 7.95], [0.676, 4.146, 8.452], [2.154, 7.416, 15.684], [8.3, 8.687, 6.28], [2.06, 7.514, 8.433], [2.782, 2.344, 6.216], [5.594, 10.29, 12.392], [6.246, 7.569, 5.507], [6.214, 5.723, 7.415], [9.833, 8.95, 10.847], [1.364, 9.807, 9.53], [9.394, 5.315, 11.435], [2.756, 3.814, 5.529], [6.211, 10.37, 6.133], [7.436, 2.478, 10.03], [10.495, 1.789, 7.768], [9.468, 9.701, 8.286], [2.093, 6.323, 6.123], [4.251, 1.66, 5.994], [3.939, 9.074, 9.202], [1.464, 2.546, 10.213], [6.077, 8.336, 10.652], [6.706, 8.83, 6.453], [8.045, 3.649, 6.149], [4.198, 1.4, 16.118], [5.481, 2.43, 12.935], [3.29, 5.213, 6.111], [5.073, 5.444, 12.221], [0.804, 1.026, 13.614], [4.81, 6.558, 9.461], [4.822, 1.221, 12.127], [5.469, 4.019, 9.355], [7.848, 8.806, 12.575], [7.532, 3.215, 14.554], [1.117, 7.121, 7.162], [2.255, 1.801, 13.528], [1.428, 1.684, 5.568], [7.371, 4.934, 5.32], [9.78, 4.975, 8.414], [1.686, 3.777, 11.308], [6.162, 5.963, 5.81], [6.855, 2.518, 6.172], [9.676, 9.382, 6.716], [8.59, 4.231, 7.589], [10.389, 1.69, 6.136], [5.278, 8.18, 9.262], [3.717, 4.89, 7.641], [0.492, 8.458, 6.47], [6.736, 9.469, 11.583], [9.17, 5.444, 9.826], [5.873, 2.442, 9.531], [9.407, 8.353, 12.274], [3.391, 9.038, 21.708], [0.124, 7.987, 15.394], [8.618, 8.323, 15.92], [8.218, 5.522, 16.202], [1.642, 2.638, 21.277], [1.643, 7.887, 21.275], [9.119, 1.895, 14.16], [6.894, 6.598, 21.644], [2.478, 9.27, 13.603], [3.391, 5.223, 20.177], [5.142, 7.886, 21.276], [5.204, 2.632, 16.316], [2.12, 3.22, 12.789], [3.54, 8.357, 17.611], [8.186, 3.171, 17.12], [10.396, 10.473, 20.176], [10.322, 0.092, 18.079], [3.306, 0.987, 12.588], [10.39, 3.788, 21.701], [5.141, 9.353, 19.888], [2.025, 7.092, 17.691], [5.185, 6.975, 17.675], [6.953, 9.415, 16.319], [8.755, 6.912, 17.561], [3.632, 8.704, 15.213], [6.382, 5.33, 17.889], [10.393, 6.599, 21.644], [3.394, 1.348, 21.65], [1.643, 4.102, 19.886], [8.737, 1.336, 17.559], [6.599, 4.102, 16.235], [8.645, 9.357, 19.884], [1.644, 1.376, 19.696], [8.646, 6.628, 19.689], [8.642, 2.636, 21.27], [10.393, 9.04, 21.701], [6.483, 4.102, 13.042], [6.89, 3.787, 21.697], [5.139, 1.374, 19.69], [6.894, 1.347, 21.64], [9.893, 4.36, 16.227], [1.345, 0.86, 17.063], [5.142, 6.625, 19.692], [2.89, 1.79, 15.081], [5.141, 2.637, 21.271], [8.642, 4.105, 19.882], [8.648, 1.377, 19.688], [10.392, 5.222, 20.175], [1.645, 6.624, 19.692], [6.893, 10.47, 20.175], [10.192, 3.422, 14.496], [3.392, 3.79, 21.703], [9.558, 6.761, 12.174], [6.891, 5.222, 20.175], [3.392, 10.472, 20.181], [10.282, 5.339, 18.028], [5.479, 7.973, 15.85], [6.989, 8.005, 17.871], [3.463, 5.708, 17.948], [5.732, 5.225, 14.616], [1.645, 9.351, 19.884], [8.644, 7.889, 21.272], [8.398, 0.602, 15.631], [3.392, 6.597, 21.647], [10.393, 1.348, 21.647], [5.14, 4.103, 19.881], [3.308, 0.977, 17.437], [6.893, 9.038, 21.7], [0.041, 6.063, 15.369], [10.333, 8.911, 13.517], [4.084, 7.483, 13.59], [0.125, 2.371, 16.863], [1.117, 9.998, 13.929], [4.897, 6.177, 13.595], [0.104, 7.868, 17.476], [7.11, 0.132, 17.903], [1.178, 9.927, 15.656], [4.05, 5.521, 11.115], [4.91, 10.487, 15.612], [3.037, 8.232, 12.591]]}, "structure_after_r2SCAN": {"cell_angstrom": [10.5, 10.5, 27.0], "elements": "O O O O O O O O O Si O O Si Si O Si Si Si O O O O O O O Si O O O O O Si O O O O O O O O O O Si Si Si O Si O O O Si O O O Si Si O O Si Si Si O Si O Si Si O O Si O Si Si O Hf O O Hf Hf Hf O O Hf Hf O O O O Hf O O O O Hf Hf Hf Hf Hf O O O O Hf Hf O O O Hf O Hf O O O Hf Hf O O Hf O O Hf O Hf O O O Hf Hf O O O O O O Hf O O O O O O O O O O Be Be O O O Be O Be", "tags": "01101110110101000101001000100111001000011100110111111101000100000100111121112212122111121122111111222112222212221121222222121221111122122212111111111111", "positions_angstrom": [[2.528, 2.356, 7.835], [2.568, 7.916, 11.061], [9.752, 0.965, 10.174], [9.384, 2.866, 5.562], [2.786, 4.803, 10.787], [0.227, 4.47, 11.55], [7.396, 10.48, 10.501], [5.701, 1.542, 8.22], [4.889, 1.719, 10.6], [2.417, 8.581, 9.615], [9.777, 0.232, 5.832], [8.048, 4.638, 12.041], [1.121, 2.605, 8.609], [8.284, 1.312, 10.768], [4.651, 5.591, 5.292], [5.046, 5.304, 8.447], [5.757, 1.38, 6.608], [10.242, 9.997, 9.668], [10.267, 6.33, 7.648], [8.423, 1.606, 12.335], [6.161, 8.542, 7.95], [0.676, 4.146, 8.452], [1.619, 7.215, 15.426], [8.3, 8.687, 6.28], [2.06, 7.514, 8.433], [2.782, 2.344, 6.216], [5.575, 10.308, 12.384], [6.246, 7.569, 5.507], [6.214, 5.723, 7.415], [9.786, 8.908, 10.76], [1.354, 9.836, 9.522], [9.365, 5.3, 11.416], [2.756, 3.814, 5.529], [6.211, 10.37, 6.133], [7.425, 2.477, 10.026], [10.495, 1.789, 7.768], [9.468, 9.701, 8.286], [2.093, 6.323, 6.123], [4.251, 1.66, 5.994], [3.906, 9.102, 9.155], [1.451, 2.533, 10.209], [5.99, 8.35, 10.627], [6.706, 8.83, 6.453], [8.045, 3.649, 6.149], [3.87, 1.208, 16.102], [5.522, 2.423, 12.963], [3.29, 5.213, 6.111], [5.063, 5.441, 12.167], [0.699, 0.994, 13.492], [4.773, 6.57, 9.43], [4.811, 1.242, 12.149], [5.466, 4.021, 9.347], [7.756, 8.744, 12.476], [7.584, 3.367, 14.608], [1.117, 7.121, 7.162], [2.157, 1.774, 13.483], [1.428, 1.684, 5.568], [7.371, 4.934, 5.32], [9.78, 4.975, 8.414], [1.664, 3.78, 11.287], [6.162, 5.963, 5.81], [6.855, 2.518, 6.172], [9.676, 9.382, 6.716], [8.59, 4.231, 7.589], [10.389, 1.69, 6.136], [5.23, 8.189, 9.229], [3.717, 4.89, 7.641], [0.492, 8.458, 6.47], [6.67, 9.482, 11.53], [9.142, 5.441, 9.811], [5.862, 2.446, 9.534], [9.309, 8.335, 12.17], [2.969, 8.91, 21.473], [-0.302, 8.031, 15.281], [8.196, 8.317, 15.766], [7.708, 5.498, 16.167], [1.22, 2.509, 21.042], [1.22, 7.758, 21.04], [9.181, 1.811, 14.132], [6.472, 6.469, 21.409], [2.283, 9.212, 13.469], [2.969, 5.094, 19.942], [4.72, 7.757, 21.041], [4.927, 2.389, 16.284], [2.079, 3.205, 12.766], [3.006, 7.986, 17.318], [7.822, 3.096, 17.127], [9.974, 10.344, 19.942], [9.911, 0.017, 17.849], [3.298, 0.996, 12.629], [9.968, 3.66, 21.466], [4.719, 9.224, 19.653], [1.409, 6.561, 17.36], [4.702, 6.792, 17.46], [6.469, 9.322, 16.132], [8.322, 6.923, 17.361], [3.189, 8.491, 15.169], [5.891, 5.142, 17.761], [9.971, 6.47, 21.409], [2.971, 1.22, 21.415], [1.221, 3.974, 19.651], [8.297, 1.208, 17.309], [6.216, 3.931, 16.218], [8.222, 9.228, 19.649], [1.222, 1.247, 19.461], [8.223, 6.499, 19.455], [8.22, 2.507, 21.035], [9.971, 8.912, 21.467], [6.452, 4.129, 13.052], [6.467, 3.658, 21.462], [4.717, 1.245, 19.455], [6.471, 1.218, 21.406], [9.345, 4.322, 15.886], [0.967, 0.783, 16.93], [4.72, 6.496, 19.457], [2.618, 1.733, 15.081], [4.718, 2.508, 21.036], [8.219, 3.977, 19.648], [8.226, 1.248, 19.453], [9.97, 5.093, 19.94], [1.223, 6.496, 19.457], [6.47, 10.342, 19.94], [10.081, 3.494, 14.228], [2.97, 3.661, 21.468], [9.533, 6.753, 12.136], [6.469, 5.094, 19.94], [2.97, 10.343, 19.946], [10.105, 5.198, 17.693], [5.068, 7.818, 15.671], [6.521, 7.877, 17.675], [3.029, 5.417, 17.743], [5.405, 5.055, 14.605], [1.223, 9.222, 19.649], [8.221, 7.76, 21.037], [7.976, 0.544, 15.402], [2.97, 6.469, 21.412], [9.97, 1.219, 21.412], [4.718, 3.975, 19.646], [2.938, 0.766, 17.383], [6.471, 8.91, 21.466], [-0.606, 6.122, 15.2], [10.145, 8.989, 13.413], [3.687, 7.227, 13.557], [-0.397, 2.096, 16.305], [0.957, 9.939, 13.805], [4.63, 6.017, 13.565], [-0.29, 7.81, 17.335], [6.674, 0.015, 17.698], [0.96, 9.834, 15.543], [4.016, 5.552, 11.084], [4.523, 10.308, 15.538], [2.829, 8.094, 12.545]]}, "run_times": ["melt and quench of 2 cells with the learned potential PET-MAD, 64 runs (152 atoms): 2,042 to 4,110 s each on 4 vCPUs (AMD EPYC, Intel Xeon).", "r²SCAN relaxation, 128 runs (152 atoms): 95 to 919 s each on 16 vCPUs (AMD EPYC, Intel Xeon).", "HSE06 single point, 4 runs (152 atoms): 384 to 696 s each on 16 vCPUs (AMD EPYC, Intel Xeon)."]}